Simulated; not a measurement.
{"formula": "Ca6AsP2N", "space_group": "P2_1/c", "property": "band gap", "method": {"name": "HSE06, without phonons or spin–orbit coupling, but for the values that name the coupling", "program": "dft", "known_error": "In our tests on 150 semiconductors to which it gave 1 to 4 eV, HSE06 missed the measured gap by 0.3 eV on average, and was up to about 1 eV too narrow in ionic ones."}, "structure": {"cell": {"a": 6.863, "b": 7.298, "c": 11.998, "beta": 124.81}, "sites": [["Ca", "4e", 0.1522, 0.1737, 0.4415], ["Ca", "4e", 0.2574, 0.7115, 0.4283], ["Ca", "4e", 0.3974, 0.063, 0.27], ["As", "2a", 0, 0, 0], ["P", "4e", 0.2251, 0.0701, 0.7463], ["N", "2d", 0.5, 0, 0.5]], "relaxed_in": "r²SCAN", "starting_structure": "a calculated one from the Alexandria database"}, "values": {"band_gap_eV": 1.84, "gap_type": "direct", "valence_top_at": "Γ", "conduction_bottom_at": "Γ", "least_direct_gap_eV": 1.84, "band_gap_with_spin_orbit_eV": 1.83}, "ground_state": {"method": "r²SCAN", "program": "dft", "energy_above_hull_meV_per_atom": 94, "band_gap_eV": 1.61, "magnetic_order": "none"}, "notes_on_the_results": {"notes": ["The gap with spin–orbit coupling is HSE06's, less the 0.01 eV that the coupling takes from the gap in r²SCAN on this structure."]}, "run_times": {"this_property": ["HSE06 single point with band energies (20 atoms, 24 k-points, bands at 4 k-points): 24 s on 32 vCPUs (AMD EPYC).", "r²SCAN+SOC single point with band energies (20 atoms, 24 k-points, with a search for the band edges over many further k-points): 27 s on 16 vCPUs (Intel Xeon).", "Together these used 20 vCPU-minutes.", "Of these, the runs added for a study of the band edges with spin–orbit coupling (methods run: r²SCAN+SOC) used 7.2 vCPU-minutes.", "A calculation may also rest on runs that weren't added for it."]}}